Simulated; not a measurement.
{"formula": "CdSc2S4", "space_group": "Fd-3m", "property": "Seebeck coefficient against doping and temperature", "of": {"carriers": "electrons"}, "method": {"name": "Boltzmann equation at a constant relaxation time, on r²SCAN's bands with spin–orbit coupling", "program": "The DFT code and BoltzTraP2 26.3.1", "known_error": "In our only tests with gaps over 1 eV in r²SCAN, on three oxides and TiCoSb, whose gaps reach 2.2 eV, it fell short of all 14 measured coefficients, typically by a third."}, "notes": ["BoltzTraP2 interpolated the bands from 46 k-points that symmetry leaves distinct, and misses further points near the edges by about 1 meV.", "Each mass is that of one parabolic band with as many electrons and the same conductivity or Seebeck coefficient.", "While one sign of carrier conducts, the coefficient depends on how the relaxation time changes with energy, and not on its length. The second set of values has scattering in proportion to the density of states, which in doped crystals missed measurements by more, nearly always falling short, and sometimes had the wrong sign.", "Doping only moves the Fermi level in the static crystal's bands, which is crude at 10²¹ per cm³. Phonon drag and polarons are left out, and whether the crystal can be so doped or so heated isn't calculated.", "The remaining notes are on the crystal's structure and ground state.", "The gap in r²SCAN is typically 20 to 30% too narrow, by our tests."], "caution": "Some of these results are doubtful; see the notes after them.", "values": {"net_doping_per_cm3": [1e+18, 1e+19, 1e+20, 1e+21], "seebeck_coefficient_microvolt_per_K": {"300 K": [-344, -162, -48, null], "600 K": [-438, -246, -93, null], "900 K": [-497, -302, -134, null]}, "seebeck_coefficient_with_scattering_by_density_of_states_microvolt_per_K": {"300 K": [-289, -115, -20, null], "600 K": [-379, -189, -45, null], "900 K": [-432, -238, -72, null]}, "conductivity_over_relaxation_time_1e18_per_ohm_m_s": {"300 K": [0.085, 0.82, 6.6, null], "600 K": [0.076, 0.75, 6.3, null], "900 K": [0.069, 0.68, 5.9, null]}, "undoped_seebeck_coefficient_microvolt_per_K": {"900 K": -315}, "undoped_seebeck_coefficient_with_scattering_by_density_of_states_microvolt_per_K": {"900 K": -728}, "undoped_conductivity_over_relaxation_time_1e18_per_ohm_m_s": {"900 K": 0.0017}, "undoped_carriers_of_each_sign_per_cm3": {"900 K": 1.8e+16}, "fermi_level_above_the_conduction_band_bottom_eV": {"300 K": [-0.04, 0.04, 0.21, null], "600 K": [-0.13, 0.0, 0.2, null], "900 K": [-0.26, -0.07, 0.17, null]}, "conductivity_mass_in_electron_masses": {"300 K": [0.33, 0.34, 0.43, null], "600 K": [0.37, 0.38, 0.45, null], "900 K": [0.41, 0.41, 0.47, null]}, "seebeck_mass_in_electron_masses": {"300 K": [0.31, 0.32, 0.35, null], "600 K": [0.33, 0.33, 0.36, null], "900 K": [0.34, 0.35, 0.37, null]}, "highest_power_factor_over_relaxation_time_1e10_W_per_m_K2_s": {"300 K": 2.2, "600 K": 5.9, "900 K": 11}, "doping_at_that_power_factor_per_cm3": {"300 K": 1e+19, "600 K": 4e+19, "900 K": 5e+20}, "seebeck_coefficient_at_that_power_factor_microvolt_per_K": {"300 K": -136, "600 K": -138, "900 K": -70}, "with_a_coefficient_of_at_least_100_microvolt_per_K": {"highest_power_factor_over_relaxation_time_1e10_W_per_m_K2_s": {"900 K": 11}, "doping_at_that_power_factor_per_cm3": {"900 K": 1e+20}, "seebeck_coefficient_at_that_power_factor_microvolt_per_K": {"900 K": -134}}, "gap_of_these_bands_eV": 1.33}, "structure": {"origin_choice": 2, "cell": {"a": 10.774}, "sites": [["Cd", "8a", 0.125, 0.125, 0.125], ["Sc", "16d", 0.5, 0.5, 0.5], ["S", "32e", 0.2603, 0.2603, 0.2603]], "relaxed_in": "r²SCAN", "starting_structure": "a calculated one from the Materials Project"}, "ground_state": {"method": "r²SCAN", "program": "dft", "energy_above_hull_meV_per_atom": 0, "magnetic_order": "none"}, "notes_on_the_results": {"notes": ["The bands have a gap of 1.33 eV, against a gap of 1.36 eV without spin–orbit coupling.", "Within 0.3 eV of their bottom, the conduction bands have minima at Γ (one valley).", "The undoped values hang on the gap, and the coefficient above all on the assumption that electrons and holes have the same relaxation time. At 900 K they hold only for a perfect crystal, since a real one's defects can outnumber so few carriers. At 300 and 600 K the gap is too wide for the sums to give them.", "A null Seebeck coefficient at one doping is where the Fermi level would lie over 0.5 eV beyond the gap, which wasn't calculated.", "The highest power factor is sought among the dopings of 10¹⁷ to 10²¹ per cm³ that give the coefficient the carriers' own sign, and leave the Fermi level within 0.5 eV of the gap. At 900 K it is still rising at one of those limits. At 900 K its coefficient is under 100 μV/K in size, so the carriers' own conduction of heat would leave a poor thermoelectric."]}, "run_times": {"this_property": ["r²SCAN+SOC single point with band energies, 3 runs (14 atoms, 3×3×3 k-mesh): from 8 s (bands at 18 k-points) to 15 s (bands at 42 k-points) on 16 vCPUs, summing to 37 s.", "BoltzTraP2, band interpolation and Boltzmann transport (14 atoms, 9 bands, 46 irreducible k-points): 6 s on 4 vCPUs (AMD EPYC).", "BoltzTraP2, band interpolation and search for valleys (14 atoms, 9 bands, 46 irreducible k-points): 2 s on 4 vCPUs (AMD EPYC).", "Together these used 10 vCPU-minutes."]}}